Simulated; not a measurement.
{"formula": "SrLaInO4", "space_group": "Pca2_1", "property": "self-trapping of a carrier as a small polaron", "of": {"carrier": "electron"}, "method": {"name": "r²SCAN supercell at one k-point, searched from several distortions in PBEsol, with the carrier's self-interaction avoided by taking its energy from an orbital of the distorted, neutral cell and its forces from a run with a twentieth of it, and corrected for the cell's size", "program": "VASP 6.6.1, with our DFT code for the permittivities, and pydefect 0.10.1 for the correction", "known_error": "In 34 cases in oxides and halides, of which only three were free holes, it agreed with measurement on whether a carrier traps itself."}, "notes": ["A starting distortion around a single atom was calculated for In and La, and for no other element.", "Only a few of the crystal's bonds and sites were distorted, so a trap elsewhere isn't ruled out.", "The remaining notes are on the crystal's structure and ground state.", "The gap in r²SCAN is typically 20 to 30% too narrow, by our tests."], "values": {"trapping_energy_eV": 0.0}, "structure": {"cell": {"a": 12.557, "b": 5.945, "c": 5.86}, "sites": [["Sr", "4a", 0.1477, 0.2067, 0], ["La", "4a", 0.146, 0.6932, 0.4808], ["In", "4a", 0.0005, 0.2461, 0.4895], ["O", "4a", 0.0281, 0.46, 0.7804], ["O", "4a", 0.0324, 0.9511, 0.69], ["O", "4a", 0.1696, 0.3008, 0.4138], ["O", "4a", 0.1744, 0.7756, 0.0823]], "relaxed_in": "r²SCAN", "starting_structure": "a calculated one from the Materials Project"}, "ground_state": {"method": "r²SCAN", "program": "our DFT code", "energy_above_hull_meV_per_atom": 35, "magnetic_order": "none"}, "notes_on_the_results": {"notes": ["The supercell has 112 atoms, and its images lie 11.9 Å apart. In that cell, at one mean-value k-point, away from Γ, VASP relaxed three starting distortions with PBEsol, and then with r²SCAN the lowest that stayed localised and the likeliest that didn't. In r²SCAN, at that k-point, the undistorted cell's lowest empty orbital is 42% on In, 40% on O and 13% on La, counting only what lies within spheres about the atoms, which would miss much of it if it is s-like.", "No self-trapped electron was found. Held on a single In (one with 6 O neighbours), it costs 0.29 eV more than a free electron at the conduction-band bottom, and is on the verge of spreading out. So the trapping energy is given as 0. A large polaron, wider than the cell, isn't ruled out."]}, "run_times": {"this_property": ["Our DFT code, r²SCAN single point (28 atoms, 24 k-points): 27 s on 4 vCPUs (Intel Xeon 6975P-C).", "Our DFT code, r²SCAN DFPT Γ-point phonons, permittivity and Born charges with their ground state (28 atoms, 24 k-points, further k-points of its own for the field's response): 7.1 min on 4 vCPUs (Intel Xeon 6975P-C).", "pydefect, finite-size charge corrections, 4 runs: 3 to 5 s each on 4 vCPUs, summing to 17 s."]}}